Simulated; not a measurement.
{"formula": "Mn3FeNi12", "space_group": "P4/mmm", "property": "magnetic ground state among collinear orders", "method": {"name": "r²SCAN", "program": "dft", "known_error": "On metals of V to Ni other than oxides and halides in our tests, it told rightly whether a magnet has a net moment or is an antiferromagnet in 82 of 96, made strong magnets' net moments 14% too large on average, and gave moments to 13 of 22 that have no magnetic order. Its competing phases and elements may have used any of our builds. Put on one zero, their energies agreed within 0.13 meV per atom in nine of ten, but about one magnetic run in fifty ended in another state."}, "notes": ["The moments are spins alone, and a site's is that within a sphere whose radius is about 0.4 of its atom's shortest bond.", "A label such as Mn1 counts that element's sites, in the structure's order.", "Moments that are too large can reverse the polarisation's sign, as they do in iron.", "In our tests r²SCAN made most magnetic metals' net moments too large, a few by over half. A weak moment can be several times too large, and even a large one may not be real."], "caution": "Some of these results are doubtful; see the notes after them.", "structure": {"cell": {"a": 3.539, "c": 14.16}, "sites": [["Mn", "1a", 0, 0, 0], ["Mn", "2g", 0, 0, 0.2508], ["Fe", "1b", 0, 0, 0.5], ["Ni", "1c", 0.5, 0.5, 0], ["Ni", "1d", 0.5, 0.5, 0.5], ["Ni", "2h", 0.5, 0.5, 0.2521], ["Ni", "4i", 0, 0.5, 0.1257], ["Ni", "4i", 0, 0.5, 0.3782]], "relaxed_in": "r²SCAN", "starting_structure": "a calculated one from the Alexandria database"}, "values": {"magnetic_order": "ferromagnetic", "kind_of_order_is_decided_in_this_method": true, "net_moment_μB_per_formula_unit": 21.93, "magnetisation_T": 1.44, "site_moments_μB": {"Mn1": 3.53, "Mn2": 3.55, "Fe": 3.16, "Ni1": 0.75, "Ni2": 0.76, "Ni3": 0.75, "Ni4": 0.74, "Ni5": 0.78}, "spin_polarisation_at_fermi_level_percent": -36, "list_of_orders": [{"order": "parallel spins", "energy_meV_per_magnetic_atom": 0}, {"order": "spins opposed in none of the Fe–Mn2 pairs at 3.53 Å, none of the Mn1–Mn1 pairs at 3.54 Å and all of the Mn1–Mn2 pairs at 3.55 Å", "energy_meV_per_magnetic_atom": 50}, {"order": "Fe opposed to Mn (spins opposed in all of the Fe–Mn2 pairs at 3.53 Å, none of the Mn1–Mn1 pairs at 3.54 Å and none of the Mn1–Mn2 pairs at 3.55 Å)", "energy_meV_per_magnetic_atom": 58}]}, "ground_state": {"method": "r²SCAN", "program": "dft", "energy_above_hull_meV_per_atom": 0}, "notes_on_the_results": {"notes": ["By their coarse meshes of k-points, the list's energies can be several meV off.", "The polarisation is averaged over about 0.1 eV, and is negative since it favours the minority spin.", "This is the lowest state found from 15 collinear starts. The list's distances and energies, per Mn or Fe or Ni atom, are from rougher runs with fewer k-points, on the structure relaxed from parallel spins. With the two compared states relaxed and with the full k-points, the best other state lies 50 meV per Mn or Fe or Ni atom higher. The list leaves out further states, from +59 up."]}}